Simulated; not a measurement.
{"step": "a step that breaks C5–H286, C12–Al244, O166–Al263 and O283–H287 and forms C5–H287, C12–H286, O170–Al244, Al176–O282, O178–Al251, Al244–H286 and Al263–O283, which the search gave in place of C–H + H on an anion → bare C + H₂, in a cell of charge +1", "site": "a dangling bond on C, backed by three Si", "place": "0.9 Å into the 4H-SiC from interface 2, the C face, (000-1), of 4H-SiC under Al₂O₃", "stack": "Al₂O₃ on 4H-SiC(0001)", "model": "The clean cell has 285 atoms and is 11.1 × 11.1 Å in the plane. It repeats 12 Å of 4H-SiC and 12 Å of amorphous Al₂O₃, with no vacuum. The cell is a periodic stack of 12 Å of 4H-SiC(0001), at its own r²SCAN lattice in the plane, and 12 Å of amorphous Al₂O₃, of about 3.1 g/cm³. The channel's two faces have 13 Si–O, 7 C–Al, 6 C–O, 2 C–H and 2 Si–H bonds. The film has just enough oxygen to close every shell. The learned potentials NEP89 and PET-MAD melted the film and cooled it over about 90 ps, with restraints that kept the faces' chosen bonds, the layers and a small dipole, and kept it from crystallising. It was chosen from several such quenches for a clean gap and a weak field in the channel, in r²SCAN. r²SCAN made and undid 12 defects in it, to let it settle, and relaxed its atoms and its period. A real interface has many local structures, and this is only one model. The disorder of so small a cell leaves a built-in field of about 0.9 V/nm in the film, in HSE06, which shifts its levels with depth.", "method": "Plane-wave PAW DFT in our DFT code, with waves that fade out about a cutoff of 510 eV and end at 561, the one k-point (¼, ¼, ¼) and 0.01 eV of Gaussian smearing. A model of springs sketched routes for this step, with its possible partners and the sides from which they meet. PET-MAD and another learned potential followed those, and proposed 2 routes. The meta-GGA r²SCAN took a single point at each one's top, and relaxed the ends of each, with all atoms free in a fixed lattice. It ran a climbing-image nudged elastic band of five inner images on 1 of them. That path dipped under an end, so it was run again from the dip. The values in the screened hybrid HSE06 and the double range-separated hybrid HISS are single points on r²SCAN's structures. A charge's periodic images are removed by this study's own solution of Komsa and Pasquarello's model for layered dielectrics. A band edge is the bulk's in the same functional, lined up by the potential in its layer. Every functional's start, top and end were solved with a search for lower electronic states. This is one step at one site of one model, and another mechanism can be lower. The energies have no vibrations, tunnelling or temperature.", "known_errors": "Against 10 measured activation energies of H₂'s reaction with dangling bonds and of the H's loss, with zero-point terms, HSE06 was 0.35 eV off on average (16% of their size). That missed our marks, but beat predicting no change between like cases. The others' mean misses were: HISS 0.36 eV (17%), r²SCAN 0.39 eV (18%). At the Si and Ge of a channel, its barriers counted from H₂ in the gas were on average 0.33 eV too low (21%), and its energies to free an H atom 0.48 eV too high (18%). Some of the measured barriers count from H₂ dissolved in the oxide, which could move that first error by 0.1 eV (6%) either way. Those are all in Si, SiGe, SiC or SiO₂, and no other material's, passivant's or step's energy was checked. This stack's HSE06 barrier for holes from 4H-SiC into amorphous Al₂O₃, at its (0001) face, is 0.25 eV (14%) under one laboratory's measurement. This stack's HSE06 barrier for electrons from 4H-SiC into amorphous Al₂O₃, at its (0001) face, is 0.89 eV (57%) under one laboratory's measurement. In 162 cases drawn at random, a wider search from another seed found a top over 0.1 eV lower in r²SCAN for 11, by up to 1.05 eV (65% of its barrier). In 124 cases, VASP's r²SCAN barrier on the same structures differed by 0.01 eV on average (0.9%). A site alone was relaxed once from the clean stack's structure, with no search for lower forms. ", "notes": ["The path was begun for the named step, so a more direct one between these ends can be much lower.", "In r²SCAN the step between the relaxed ends differs from its name, as C12–H286 also forms and H286–H287 is parted at both ends.", "The hybrids' values are single points on r²SCAN's path.", "In HSE06, HISS and r²SCAN the top has a hole in the stack's own bands, or on atoms further from the site. Its energy then may depend on this thin cell, so no barrier or reaction energy uses it."], "conventions": "The reaction energy is the end's less the start's. Each is this route's own local minimum, with the reactants or the products side by side, and their lowest form can lie well under it. Atoms keep their numbers in the clean stack, but for added ones and the site's own H, which follow those, and z runs across the layers. Each near atom is given in one periodic image, so a bond may cross the cell's edge. An IAO charge is an atom's charge in our DFT code's intrinsic atomic orbitals. This thin cell's gap is wider than the bulk's, so it can hold a carrier on atoms that it would leave in a thick layer.", "bonds_in_r²SCAN": {"broken": ["C5–H286", "C12–Al244", "O166–Al263", "O283–H287"], "formed": ["C5–H287", "C12–H286", "O170–Al244", "Al176–O282", "O178–Al251", "Al244–H286", "Al263–O283"]}, "reaction_energy_eV": {"HSE06": 0.95, "HISS": 0.99, "r²SCAN": 0.89}, "eV over the neutral dangling bond alone, H₂ in the gas and a hole at the valence edge of 4H-SiC": {"start": {"HSE06": -3.6, "HISS": -3.99, "r²SCAN": -2.92}, "end": {"HSE06": -2.66, "HISS": -2.99, "r²SCAN": -2.04}}, "agreement_of_the_functionals": {"all_give_the_reaction_energy_one_sign": true}, "paths": {"r²SCAN": {"note": "These energies are of the electronic state that the band followed. With the atoms unmoved, the search for lower states lowered the top by 0.20 eV. Only the start, top and end were searched.", "distance_along_it_angstrom": [0.0, 2.39, 3.88, 5.23, 7.32, 9.26, 11.7], "uncorrected_energy_eV": [0.0, 0.25, 1.58, 2.11, 3.2, 3.91, 0.87], "lengths_angstrom": {"C5–H286": [1.1, 1.1, 1.12, 2.3, 3.03, 2.35, 2.64], "C5–H287": [4.48, 2.28, 1.11, 1.1, 1.1, 1.1, 1.09], "C12–Al244": [1.98, 1.98, 2.02, 2.04, 2.02, 2.03, 2.36], "C12–H286": [3.24, 2.97, 2.12, 1.43, 3.3, 2.16, 1.1], "O166–Al263": [1.81, 1.81, 1.82, 1.82, 1.86, 2.97, 3.0], "O170–Al244": [2.76, 2.77, 2.66, 2.75, 2.86, 2.85, 1.96], "Al176–O282": [3.12, 3.07, 2.98, 3.04, 2.61, 3.03, 2.19], "O178–Al251": [2.93, 2.85, 2.76, 2.88, 2.71, 2.87, 2.19], "Al244–H286": [3.47, 3.24, 2.81, 1.91, 2.38, 1.97, 1.83], "Al263–O283": [3.49, 3.38, 3.33, 3.33, 3.0, 1.89, 1.87], "O283–H287": [0.97, 0.97, 2.1, 2.37, 2.26, 2.26, 2.24], "H286–H287": [3.53, 1.46, 1.53, 2.05, 2.11, 1.82, 2.41]}}}, "hydrogen's_vibrations_in_r²SCAN": {"moving_atoms_with_all_others_held": ["H286", "H287"], "harmonic_modes_per_cm": {"start": [537, 882, 937, 1153, 2916, 3495], "top": ["134i", 678, 894, 922, 1182, 2910], "end": [687, 910, 964, 1270, 2844, 2941]}, "zero_point_energy_to_add_eV": {"barrier": {"H": -0.207, "D": -0.146}, "reverse_barrier": {"H": -0.188, "D": -0.133}, "reaction_energy": {"H": -0.019, "D": -0.013}}}, "electrons_in_HSE06": {"gap of 4H-SiC, eV": 3.13, "start": {"iao_charges": {"H286": 0.18, "H287": 0.38, "C5": -0.97, "O283": -0.77}}, "top": {"iao_charges": {"H286": -0.04, "H287": 0.18, "C5": -0.97, "O283": -0.87}, "hirshfeld_spins": {"H286": -0.28, "C12": -0.16, "Al245": -0.07, "Al244": -0.06}}, "end": {"iao_charges": {"H286": 0.17, "H287": 0.18, "C5": -0.98, "O283": -0.87}}}, "ends_in_r²SCAN": {"start": [{"atom": "H286", "bonds_angstrom": {"C5": 1.098}}, {"atom": "H287", "bonds_angstrom": {"O283": 0.973}}, {"atom": "C5", "bonds_angstrom": {"H286": 1.098, "Si17": 1.857, "Si21": 1.881, "Si22": 1.886}, "bond_angles_degrees": [107.5, 108.0, 109.2, 109.2, 110.6, 112.2]}, {"atom": "O283", "bonds_angstrom": {"H287": 0.973, "Al214": 1.825, "Al188": 2.035}, "bond_angles_degrees": [98.6, 100.9, 158.8]}], "end": [{"atom": "H286", "bonds_angstrom": {"C12": 1.102, "Al244": 1.831}, "bond_angles_degrees": [104.6]}, {"atom": "H287", "bonds_angstrom": {"C5": 1.095}}, {"atom": "C5", "bonds_angstrom": {"H287": 1.095, "Si17": 1.867, "Si21": 1.869, "Si22": 1.881}, "bond_angles_degrees": [106.3, 107.6, 109.2, 109.8, 110.4, 113.2]}, {"atom": "O283", "bonds_angstrom": {"Al263": 1.871, "Al214": 1.881, "Al188": 1.945}, "bond_angles_degrees": [96.4, 127.5, 136.1]}]}, "near_atoms_in_r²SCAN_angstrom": {"start": {"H287": [-1.29, 1.56, -2.93], "C5": [0.05, -0.06, 1.02], "H286": [-0.03, -0.09, -0.07], "O283": [-0.68, 1.33, -2.21], "Si21": [1.35, -1.31, 1.54], "Si22": [0.48, 1.7, 1.57], "Si17": [-1.61, -0.52, 1.72], "O216": [1.84, 0.53, -1.76], "Al263": [-3.24, -0.67, -0.94], "Al214": [-1.42, 2.35, -0.89], "O167": [-2.63, 0.91, -0.45], "O171": [-2.25, -2.05, -0.44], "Al188": [0.73, 0.26, -3.22], "C8": [-2.12, -2.22, 1.08], "Al245": [2.85, -0.88, -1.15], "C2": [-2.89, 0.74, 1.08], "C9": [3.05, -0.77, 0.85], "C12": [0.88, -3.03, 0.93], "O237": [-0.43, -2.58, -2.05], "Al244": [0.82, -3.32, -1.03], "Si24": [-0.77, -3.47, 1.66], "C36": [1.34, -1.27, 3.45], "C37": [0.48, 1.7, 3.48], "O198": [1.15, 3.37, -1.76], "O259": [2.33, -2.55, -1.57], "O247": [-0.72, -0.57, -4.01], "O236": [-1.95, 3.73, -1.91], "O235": [0.93, 1.69, -4.29], "Al195": [1.15, 3.32, -3.6], "Si27": [2.19, -4.26, 1.53], "O170": [-1.37, -4.88, -0.42], "O166": [-4.86, -1.32, -0.44], "Al234": [-2.04, 0.27, -5.01], "O241": [-2.9, 1.73, -4.31], "O178": [-3.57, -3.84, -2.01], "O282": [-1.53, -4.75, -2.95], "Al251": [-5.44, -1.59, -2.15], "Al176": [-3.84, 3.99, -2.12]}, "top, those over 0.1 Å from the start": {"H287": [0.0, 0.0, 0.0], "H286": [1.07, -1.4, -0.48], "O283": [-0.92, 0.74, -1.93], "Al263": [-2.36, -0.37, -1.43], "Al214": [-1.39, 2.25, -0.93], "O167": [-2.73, 1.0, -0.36], "O171": [-2.15, -1.94, -0.5], "Al188": [0.58, 0.24, -3.1], "C8": [-2.12, -2.14, 1.0], "O259": [2.43, -2.66, -1.62], "O235": [0.81, 1.64, -4.21], "O166": [-4.93, -1.43, -0.4], "Al251": [-5.31, -1.55, -2.06]}, "end, those over 0.1 Å from the start": {"H287": [0.1, -0.01, -0.01], "C5": [0.09, 0.04, 1.09], "H286": [0.75, -2.32, 0.12], "O283": [-0.85, 0.67, -1.92], "Si21": [1.42, -1.13, 1.68], "Si22": [0.52, 1.8, 1.58], "Si17": [-1.6, -0.38, 1.74], "O216": [1.92, 0.45, -1.77], "Al263": [-2.35, -0.33, -1.42], "Al214": [-1.28, 2.21, -0.93], "O167": [-2.69, 1.06, -0.37], "O171": [-2.08, -1.85, -0.46], "Al188": [0.59, 0.13, -3.11], "C8": [-2.08, -2.06, 1.06], "Al245": [2.9, -1.0, -1.16], "C2": [-2.88, 0.86, 1.1], "C12": [0.9, -2.86, 1.07], "O237": [-0.54, -2.82, -2.21], "Al244": [0.61, -3.63, -1.15], "Si24": [-0.79, -3.32, 1.74], "C36": [1.38, -1.16, 3.53], "C37": [0.51, 1.8, 3.48], "O198": [1.08, 3.2, -1.78], "O259": [2.16, -2.72, -1.5], "O247": [-0.82, -0.74, -4.03], "O236": [-1.87, 3.48, -2.03], "O235": [0.79, 1.55, -4.21], "Al195": [1.04, 3.22, -3.64], "Si27": [2.25, -4.17, 1.51], "O170": [-0.98, -4.34, -0.26], "O166": [-4.97, -1.4, -0.41], "Al234": [-2.13, 0.16, -4.97], "O241": [-3.03, 1.62, -4.4], "O178": [-3.68, -3.34, -2.04], "O282": [-2.12, -5.17, -2.32], "Al251": [-5.16, -1.73, -2.07], "Al176": [-3.73, 4.08, -2.15]}}, "run_times": ["r²SCAN relaxation in our DFT code (285 atoms): 49 s on 16 vCPUs (AMD EPYC).", "r²SCAN single point with a search for lower states in our DFT code, 2 runs (284 to 285 atoms): 80 to 174 s each on 16 vCPUs (AMD EPYC, Intel Xeon).", "sketches of the reaction's routes from a model of springs: 5 s on 2 vCPUs (AMD EPYC).", "searches for saddles and their ends with a learned potential, and not DFT (286 atoms): 44 s on one shared H100.", "search of the reaction's routes with the learned potential PET-MAD (286 atoms): 1,810 s on 16 vCPUs (AMD EPYC).", "r²SCAN single point in our DFT code, 2 runs (286 atoms): 39 to 75 s each on 16 vCPUs (AMD EPYC, Intel Xeon).", "r²SCAN relaxation of a reaction's end in our DFT code, 5 runs (284 to 286 atoms): 79 to 599 s each on 16 vCPUs (AMD EPYC, Intel Xeon).", "r²SCAN elastic band in our DFT code (286 atoms): 7,566 s on 16 vCPUs (Intel Xeon).", "r²SCAN relaxation of a reaction's end in our DFT code, 2 runs (286 atoms): 13 to 18 s each on one H100.", "r²SCAN elastic band in our DFT code (286 atoms): 105 s on one H100.", "r²SCAN single point with a search for lower states in our DFT code, 3 runs (286 atoms): 13 to 22 s each on one H100.", "HSE06 single point with a search for lower states in our DFT code, 5 runs (284 to 286 atoms): 30 to 39 s each on one H100.", "HISS single point with a search for lower states in our DFT code, 5 runs (284 to 286 atoms): 54 to 79 s each on one H100.", "r²SCAN displacements of hydrogen in our DFT code, 3 runs (286 atoms): 209 to 597 s each on 16 vCPUs (AMD EPYC, Intel Xeon)."]}